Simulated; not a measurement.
{"formula": "Ta6Mn7", "space_group": "R-3m", "property": "electric field gradients and quadrupole couplings", "method": {"name": "r²SCAN", "program": "dft", "known_error": "In our tests on 74 crystals, none a known magnet or with a U, 83 quadrupole couplings lay typically 10% from the measured ones, but small ones can be far off, and in four salts with nearly degenerate d orbitals Fe's Mössbauer splittings were mostly 1.6 to 3 times too large."}, "notes": ["The gradients are for atoms at rest. Vzz is the tensor's principal value of largest size. A coupling is the size of eQVzz/h, for the isotope's tabulated quadrupole moment Q (Stone, IAEA, INDC(NDS)-0833, 2021). A site's number counts its element's sites in the structure's order.", "Spin–orbit coupling is left out, which can move the gradients at and beside Ta. In our tests it moved some heavy elements' by next to nothing, and Bi's in Bi₂Se₃ by over half.", "The remaining notes are on the crystal's structure and ground state.", "r²SCAN can give a metal moments that are too large, or that the real one lacks, and can choose the wrong order."], "caution": "Some of these results are doubtful; see the notes after them.", "structure": {"cell": {"a": 4.975, "c": 27.131}, "sites": [["Ta", "6c", 0, 0, 0.1632], ["Ta", "6c", 0, 0, 0.3518], ["Ta", "6c", 0, 0, 0.4525], ["Mn", "3a", 0, 0, 0], ["Mn", "18h", 0.1636, 0.8364, 0.7411]], "relaxed_in": "r²SCAN", "starting_structure": "a calculated one from the Alexandria database"}, "values": {"sites": {"Ta1": {"Vzz_1e21_V_per_m2": -5.58, "asymmetry": 0.07, "isotope": "181Ta", "quadrupole_coupling_size_MHz": 428, "highest_NQR_line_MHz": 91.7}, "Ta2": {"Vzz_1e21_V_per_m2": 3.63, "asymmetry": 0.9, "isotope": "181Ta", "quadrupole_coupling_size_MHz": 278, "highest_NQR_line_MHz": 54.4}, "Ta3": {"Vzz_1e21_V_per_m2": 18.5, "asymmetry": 0.31, "isotope": "181Ta", "quadrupole_coupling_size_MHz": 1420, "highest_NQR_line_MHz": 301}, "Mn1": {"Vzz_1e21_V_per_m2": -2.13, "asymmetry": 0.79, "Vzz_axis": "at 34° to its shortest bond (to Mn)", "isotope": "55Mn", "quadrupole_coupling_size_MHz": 17.0, "highest_NQR_line_MHz": 4.66}, "Mn2": {"Vzz_1e21_V_per_m2": 1.03, "asymmetry": 0.9, "isotope": "55Mn", "quadrupole_coupling_size_MHz": 8.21, "highest_NQR_line_MHz": 2.21}}}, "ground_state": {"method": "r²SCAN", "program": "dft", "energy_above_hull_meV_per_atom": 36, "magnetic_order": "antiferromagnetic"}, "notes_on_the_results": {"notes": ["By Löwdin's projections, Mn1's d orbitals hold 5.72 electrons, and dxy + dx²−y² − (dxz + dyz)/2 − dz² is −0.06, with z along the axis of Vzz; Mn2's d orbitals hold 5.76 electrons, and dxy + dx²−y² − (dxz + dyz)/2 − dz² is +0.05, with z along the axis of Vzz. These counts move charge from anions to cations, so they compare only between sites with like neighbours, and to about 0.03 electron. A positive imbalance makes Vzz more positive, but uneven p orbitals, which aren't counted, often outweigh it.", "At Ta1, Ta2 and Ta3, a coarser mesh of k-points may change the gradient by up to a quarter, or by 0.04 × 10²¹ V/m² where it is small.", "The gradients are those of the magnetic state, whose order, uneven filling of the orbitals or slight distortion can give a site a gradient or an asymmetry that the structure's symmetry forbids. Where it makes a site's atoms differ, the largest is given. Vzz runs from −0.41 to +1.03 at Mn2. An NQR line leaves out the hyperfine field of that order, which would split it.", "Where the asymmetry is near 1, Vzz's sign and axis say little.", "The remaining notes are on the crystal's structure and ground state.", "In its magnetic order, a distortion strains the crystal by up to 0.9% and shifts atoms by up to 0.06 Å, which is averaged out in the structure that is given."]}, "run_times": {"this_property": ["r²SCAN single point with electric field gradients, 2 runs (26 atoms, spin-polarised): 63 s (162 k-points) and 94 s (270 k-points) on 16 vCPUs (AMD EPYC).", "r²SCAN single point (26 atoms, 240 k-points, spin-polarised): 1.7 min on 16 vCPUs (AMD EPYC).", "Together these used 69 vCPU-minutes."]}}